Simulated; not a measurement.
{"fragment": "cyclo[C(CH2CH3)(O)CHCHCHCH]", "formula": "C7H9O", "face": "Ru(0001)", "about": "Part of a network of reactions for the thermal atomic layer deposition of Ru on itself. The slab was cut from the crystal at rev-vdW-DF2's lattice (a = 2.711, c = 4.276 Å), and is 6.4 Å thick, with its lowest 50% of atoms held. In rev-vdW-DF2's tests of this slab with Cl, CO and an adatom, a finer k-mesh than the energies' moved an energy of adsorption by up to 0.01 eV (0.5%), a wider cell (where the site was the same) by 0.01 eV (0.6%), and more held layers by 0.07 eV (3.3%), where the percentages are of those energies' mean size.", "method": "Plane-wave PAW DFT. rev-vdW-DF2 made the structures and vibrations, from starts that learned potentials proposed, and r²SCAN+rVV10, optB88-vdW and RPBE are single points on those structures. optB88-vdW is close kin to rev-vdW-DF2, so their agreement shows little, and RPBE has no dispersion, so it binds large fragments too weakly. A star marks what is adsorbed. Each fragment is alone in its cell on a clean face, where a film that grows is crowded and rough. Energies are electronic, with no zero-point energy unless they say so. The slab is Ru64, with its lowest 32 atoms held, in a cell of 1.02 nm² by 25 Å, with a dipole correction. Its k-mesh is 2×2 shifted for structures and 3×3 shifted for energies, which are extrapolated from a Gaussian smearing of 0.2 eV. Each energy had a search for lower electronic states. rev-vdW-DF2's also tested for a magnet, and the other methods have spin only where it found one. Free molecules and solids were relaxed in rev-vdW-DF2 too, in cells and meshes of their own, and each method has one cutoff for them and the slab. Atoms count as bonded within 1.22 times the sum of their covalent radii plus 0.1 Å, and hollows of different stacking aren't told apart. Wavenumbers are with the slab held still, so by the reduced mass the stretch of a bond to one of its atoms is too low, by up to about half where that atom is much the lighter.", "search": "The learned potential PET-MAD relaxed 112 starts, which were made by docking it at random sites. It then tried 96 changes to the lowest. Another learned potential relaxed 144 more starts. DFT relaxed 5 of the proposed structures.", "known_errors": ["Against 9 binding energies of H, O and small molecules on Ru, Rh and Ir, derived from measurements, the mean absolute error was 0.33 eV (29% of the mean size) in rev-vdW-DF2, 0.49 (43%) in r²SCAN+rVV10, 0.33 (29%) in optB88-vdW and 0.29 (25%) in RPBE. In rev-vdW-DF2, all of them were too strong. RPBE's error is mostly that of NH₃ and two alkanes, which it binds too weakly or not at all. In rev-vdW-DF2, 7 differences between them of over 0.2 eV (0.61 on average) were 25% off, and 100% had the right sign. So rev-vdW-DF2 missed our pass mark (0.2 eV and 25%, with differences under 50% off and 85% right in sign). Trends between faces are barely tested. No measured case had a halogen, a precursor or a large ligand, or was on Mo or a compound.", "A random 75 early fragments were searched again, about three times as hard and from another seed. In rev-vdW-DF2 that found a state over 0.1 eV lower (3% of a mean formation energy) in 6 of them, by at most 0.8 eV. The larger ones among them had had about 50 to 65 starts on PET-MAD, where later ones have 112."], "first_starts_that_became_something_else_on_PET-MAD": {"CH3CH2C(O)CHCHCHCH*": 21, "[CH3][CH2][C]12[CH][CH][CH][CH]1[O]2*": 4, "cyclo[C(CH2CH3)(O)CCHCHCH]* + H*": 2, "[CH3][CH2][C]12[CH][CH][C][CH]1[O]2* + H*": 1, "others": 2}, "formation_energy_eV": {"reaction": "7 CH4(g) + H2O(g) → cyclo[C(CH2CH3)(O)CHCHCHCH]* + 10.5 H2(g)", "rev-vdW-DF2": 5.37, "r²SCAN+rVV10": 6.01, "optB88-vdW": 5.42, "RPBE": 8.34, "range": "2.97 eV, 47% of their mean size (0.64 eV without RPBE)", "signs": "agree"}, "in_rev-vdW-DF2": {"bonded": "O to 2 Ru; C to 1 Ru (×4)", "bonds_to_the_slab_Å": {"O9–Ru(s)": [2.09, 2.12], "C10–Ru(s)": [2.17], "C12–Ru(s)": [2.37], "C14–Ru(s)": [2.15], "C16–Ru(s)": [2.22]}, "own_bonds_Å": {"C1–C5": 1.53, "C5–C8": 1.53, "C8–O9": 1.48, "C8–C10": 1.53, "C10–C12": 1.44, "C12–C14": 1.47, "C8–C16": 1.54, "C14–C16": 1.48}, "bader_charge_e": -0.84, "bader_charges_e": {"C1": 0.03, "C5": 0.05, "C8": 0.42, "O9": -0.95, "C10": -0.14, "C12": -0.14, "C14": -0.13, "C16": -0.15}, "work_function_eV": {"clean": 5.3, "with_it": 4.33}, "d_band_centre_of_the_bonded_atoms_when_clean_eV": -1.46, "largest_move_of_a_slab_atom_Å": 0.14, "wavenumbers_cm-1": "72 81 89 107 158 225 259 267 315 372 433 444 480 561 590 621 710 741 753 778 796 841 891 911 930 945 973 1019 1025 1050 1087 1141 1201 1251 1260 1301 1306 1317 1363 1411 1448 1452 2917 2947 2955 2994 3010 3022 3024 3042 3050", "poses_and_their_eV_above_it_on_the_structures_mesh": [["O to 2 Ru; C to 1 Ru (×4)", 0.0], ["O to 2 Ru; C to 1 Ru (×4)", 0.04], ["O to 1 Ru; C to 1 Ru (×3); C to 2 Ru", 0.04], ["O to 1 Ru; C to 1 Ru (×4)", 0.06]], "structure_Å": "C1 0.00 0.00 4.32; H2 0.44 -0.76 3.66; H3 -1.09 -0.08 4.24; H4 0.27 -0.25 5.36; C5 0.50 1.40 3.96; H6 0.06 2.16 4.64; H7 1.60 1.45 4.09; C8 0.19 1.83 2.53; O9 0.75 0.81 1.62; C10 0.71 3.23 2.21; H11 1.64 3.56 2.67; C12 -0.43 4.11 2.10; H13 -0.39 5.17 2.39; C14 -1.68 3.35 2.11; H15 -2.55 3.72 2.65; C16 -1.30 1.92 2.14; H17 -1.99 1.22 2.63; Ru(s) -0.71 1.19 0.13; Ru(s) 2.02 1.21 0.01; Ru(s) 0.69 3.62 0.07; Ru(s) -2.06 3.58 0.01"}, "run_times": ["a search for a fragment's poses with the learned potential PET-MAD (81 atoms): 615 s on 16 vCPUs (AMD EPYC).", "relaxations with a learned potential, and not DFT (81 atoms): 18 s on one shared H100.", "rev-vdW-DF2 relaxation of a slab, 6 runs (64 to 81 atoms): 29 to 156 s each on 16 vCPUs (AMD EPYC).", "rev-vdW-DF2 single point on a slab, with a search for lower electronic states, 3 runs (64 to 81 atoms): 18 to 361 s each on 16 vCPUs (AMD EPYC).", "r²SCAN+rVV10 single point on a slab, with a search for lower electronic states, 2 runs (64 to 81 atoms): 115 to 132 s each on 16 vCPUs (AMD EPYC).", "optB88-vdW single point on a slab, with a search for lower electronic states, 2 runs (64 to 81 atoms): 35 to 55 s each on 16 vCPUs (AMD EPYC).", "RPBE single point on a slab, with a search for lower electronic states, 2 runs (64 to 81 atoms): 31 to 58 s each on 16 vCPUs (AMD EPYC).", "rev-vdW-DF2 force constants of an adsorbate by finite differences in the DFT code, 3 runs (81 atoms): 415 to 510 s each on 16 vCPUs (AMD EPYC)."]}